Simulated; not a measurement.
{"series": "A molecule breaks one of a surface atom's bonds (the etchant: HF; the proton's relay: HF; the atom's end groups: F₂; the atom's bonds to the solid: 2; the kind of bond: one to the solid)", "what_changes": "the surface and its site", "about": "These values are gathered from the members' own records, and the series may have further members that aren't given here. A pair of members is compared in the methods that have both. The methods disagree on it if two put it in opposite orders, each by more than any stated margin, and it's otherwise too close to tell if one is within that margin. Signs are counted likewise. A percentage is null where the mean size is within the margin. Agreement between methods doesn't show that they're right.", "quantities": [{"quantity": "the barrier from the lowest earlier minimum on the surface to the saddle, in eV", "methods_and_checks": ["Plane-wave PAW DFT on slabs in VASP 6.6.1, with no zero-point terms. A learned potential proposed the structures, r²SCAN+rVV10 converged them, and any other method is a single point on those. Where 17 saddles from the same search were set against experiments, mostly for small molecules on silicon and metals, r²SCAN+rVV10's energy from the gas was off by 0.38 eV on average (70% of their mean size), and too low in 16. Against seven measured activation energies of eliminations from silanes, halodisilanes and germanes in the gas, r²SCAN+rVV10 with zero-point terms was off by 0.18 eV on average (8%), and missed our mark on the changes between like reactions (0.28 eV off, or about 100% of their mean size). On those molecules ωB97M-V (7%) and CCSD(T) (5%) met our marks. The highest step of one atom's removal didn't predict the measured activation energies of eight whole etches of Si and SiO₂, and missed our mark. Three of those, all by halogens or their atoms, had a stage for which no path to a stable product was found, and the other five were off by 0.8 eV on average (about 80%). These checks, and any counts of repeated searches, are from calculations in our DFT code, another code. The quickest 26 of 28 steps that were searched afresh in both codes had the same sort of outcome, though in one a search found only a part of the path. Their r²SCAN+rVV10 barriers and other energies differed by a mean 0.018 eV (under 2%), and by at most 0.05 eV but for two reaction energies (0.13 and 0.28 eV), whose searches probably found different products. The other 2 weren't compared. RPBE has no dispersion term, so can put a state that dispersion binds, as it does a large adsorbed molecule, far too high. The methods' agreement is therefore also counted without it. A value “on a cluster” is a hybrid's on the slab, corrected to the named method on a cluster that is cut from it, and so isn't independent of that hybrid's."], "members": [{"member": "amorphous SiO₂ with 4.1 F per nm²; site 2; (*O)₂SiF₂; bond to *O (a back bond)", "note": "Its own record lists a doubt.", "r²SCAN+rVV10": 0.74, "CCSD(T) on a cluster": 0.95, "HSE06-D3(BJ)": 0.78, "rev-vdW-DF2": 0.67, "RPBE": 0.61, "ωB97M-V on a cluster": 0.8}, {"member": "α-quartz SiO₂(0001) with 9.7 F per nm²; site 1; (*O)₂SiF₂; bond to *O (a back bond)", "note": "Its own record lists a doubt.", "r²SCAN+rVV10": 0.87, "CCSD(T) on a cluster": 1.26, "HSE06-D3(BJ)": 1.08, "rev-vdW-DF2": 0.89, "RPBE": 1.36, "ωB97M-V on a cluster": 1.14}], "agreement": {"margin": 0.03, "all methods but CCSD(T) on a cluster and RPBE and ωB97M-V on a cluster": {"on_each_member's_sign": {"agree": 2, "disagree": 0}, "on_each_pair's_order": {"agree": 1, "disagree": 0}}, "all methods": {"on_each_member's_sign": {"agree": 2, "disagree": 0}, "on_each_pair's_order": {"agree": 1, "disagree": 0}}, "HSE06-D3(BJ) against r²SCAN+rVV10": {"on_each_member's_sign": {"agree": 2, "disagree": 0}, "on_each_pair's_order": {"agree": 1, "disagree": 0}, "mean_difference": 0.125, "mean_absolute_difference_as_percent_of_the_mean_size": 15.5, "mean_absolute_difference_in_changes_between_members_as_percent_of_their_mean_size": 130.8}, "rev-vdW-DF2 against r²SCAN+rVV10": {"on_each_member's_sign": {"agree": 2, "disagree": 0}, "on_each_pair's_order": {"agree": 1, "disagree": 0}, "mean_difference": -0.025, "mean_absolute_difference_as_percent_of_the_mean_size": 5.6, "mean_absolute_difference_in_changes_between_members_as_percent_of_their_mean_size": 69.2}, "CCSD(T) on a cluster against r²SCAN+rVV10": {"on_each_member's_sign": {"agree": 2, "disagree": 0}, "on_each_pair's_order": {"agree": 1, "disagree": 0}, "mean_difference": 0.3, "mean_absolute_difference_as_percent_of_the_mean_size": 37.3, "mean_absolute_difference_in_changes_between_members_as_percent_of_their_mean_size": 138.5}, "RPBE against r²SCAN+rVV10": {"on_each_member's_sign": {"agree": 2, "disagree": 0}, "on_each_pair's_order": {"agree": 1, "disagree": 0}, "mean_difference": 0.18, "mean_absolute_difference_as_percent_of_the_mean_size": 38.5, "mean_absolute_difference_in_changes_between_members_as_percent_of_their_mean_size": 476.9}, "ωB97M-V on a cluster against r²SCAN+rVV10": {"on_each_member's_sign": {"agree": 2, "disagree": 0}, "on_each_pair's_order": {"agree": 1, "disagree": 0}, "mean_difference": 0.165, "mean_absolute_difference_as_percent_of_the_mean_size": 20.5, "mean_absolute_difference_in_changes_between_members_as_percent_of_their_mean_size": 161.5}}}, {"quantity": "the largest rise on the whole way from the reactants to the products, any desorption included, in eV", "methods_and_checks": ["Plane-wave PAW DFT on slabs in VASP 6.6.1, with no zero-point terms. A learned potential proposed the structures, r²SCAN+rVV10 converged them, and any other method is a single point on those. Where 17 saddles from the same search were set against experiments, mostly for small molecules on silicon and metals, r²SCAN+rVV10's energy from the gas was off by 0.38 eV on average (70% of their mean size), and too low in 16. Against seven measured activation energies of eliminations from silanes, halodisilanes and germanes in the gas, r²SCAN+rVV10 with zero-point terms was off by 0.18 eV on average (8%), and missed our mark on the changes between like reactions (0.28 eV off, or about 100% of their mean size). On those molecules ωB97M-V (7%) and CCSD(T) (5%) met our marks. The highest step of one atom's removal didn't predict the measured activation energies of eight whole etches of Si and SiO₂, and missed our mark. Three of those, all by halogens or their atoms, had a stage for which no path to a stable product was found, and the other five were off by 0.8 eV on average (about 80%). These checks, and any counts of repeated searches, are from calculations in our DFT code, another code. The quickest 26 of 28 steps that were searched afresh in both codes had the same sort of outcome, though in one a search found only a part of the path. Their r²SCAN+rVV10 barriers and other energies differed by a mean 0.018 eV (under 2%), and by at most 0.05 eV but for two reaction energies (0.13 and 0.28 eV), whose searches probably found different products. The other 2 weren't compared. RPBE has no dispersion term, so can put a state that dispersion binds, as it does a large adsorbed molecule, far too high. The methods' agreement is therefore also counted without it. A value “on a cluster” is a hybrid's on the slab, corrected to the named method on a cluster that is cut from it, and so isn't independent of that hybrid's."], "members": [{"member": "amorphous SiO₂ with 4.1 F per nm²; site 2; (*O)₂SiF₂; bond to *O (a back bond)", "note": "Its own record lists a doubt.", "r²SCAN+rVV10": 0.74, "CCSD(T) on a cluster": 0.95, "HSE06-D3(BJ)": 0.78, "rev-vdW-DF2": 0.67, "RPBE": 0.73, "ωB97M-V on a cluster": 0.8}, {"member": "α-quartz SiO₂(0001) with 9.7 F per nm²; site 1; (*O)₂SiF₂; bond to *O (a back bond)", "note": "Its own record lists a doubt.", "r²SCAN+rVV10": 0.87, "CCSD(T) on a cluster": 1.26, "HSE06-D3(BJ)": 1.08, "rev-vdW-DF2": 0.89, "RPBE": 1.36, "ωB97M-V on a cluster": 1.14}], "agreement": {"margin": 0.03, "all methods but CCSD(T) on a cluster and RPBE and ωB97M-V on a cluster": {"on_each_member's_sign": {"agree": 2, "disagree": 0}, "on_each_pair's_order": {"agree": 1, "disagree": 0}}, "all methods": {"on_each_member's_sign": {"agree": 2, "disagree": 0}, "on_each_pair's_order": {"agree": 1, "disagree": 0}}, "HSE06-D3(BJ) against r²SCAN+rVV10": {"on_each_member's_sign": {"agree": 2, "disagree": 0}, "on_each_pair's_order": {"agree": 1, "disagree": 0}, "mean_difference": 0.125, "mean_absolute_difference_as_percent_of_the_mean_size": 15.5, "mean_absolute_difference_in_changes_between_members_as_percent_of_their_mean_size": 130.8}, "rev-vdW-DF2 against r²SCAN+rVV10": {"on_each_member's_sign": {"agree": 2, "disagree": 0}, "on_each_pair's_order": {"agree": 1, "disagree": 0}, "mean_difference": -0.025, "mean_absolute_difference_as_percent_of_the_mean_size": 5.6, "mean_absolute_difference_in_changes_between_members_as_percent_of_their_mean_size": 69.2}, "CCSD(T) on a cluster against r²SCAN+rVV10": {"on_each_member's_sign": {"agree": 2, "disagree": 0}, "on_each_pair's_order": {"agree": 1, "disagree": 0}, "mean_difference": 0.3, "mean_absolute_difference_as_percent_of_the_mean_size": 37.3, "mean_absolute_difference_in_changes_between_members_as_percent_of_their_mean_size": 138.5}, "RPBE against r²SCAN+rVV10": {"on_each_member's_sign": {"agree": 2, "disagree": 0}, "on_each_pair's_order": {"agree": 1, "disagree": 0}, "mean_difference": 0.24, "mean_absolute_difference_as_percent_of_the_mean_size": 31.1, "mean_absolute_difference_in_changes_between_members_as_percent_of_their_mean_size": 384.6}, "ωB97M-V on a cluster against r²SCAN+rVV10": {"on_each_member's_sign": {"agree": 2, "disagree": 0}, "on_each_pair's_order": {"agree": 1, "disagree": 0}, "mean_difference": 0.165, "mean_absolute_difference_as_percent_of_the_mean_size": 20.5, "mean_absolute_difference_in_changes_between_members_as_percent_of_their_mean_size": 161.5}}}, {"quantity": "the saddle's energy from the gas, in eV", "methods_and_checks": ["Plane-wave PAW DFT on slabs in VASP 6.6.1, with no zero-point terms. A learned potential proposed the structures, r²SCAN+rVV10 converged them, and any other method is a single point on those. Where 17 saddles from the same search were set against experiments, mostly for small molecules on silicon and metals, r²SCAN+rVV10's energy from the gas was off by 0.38 eV on average (70% of their mean size), and too low in 16. Against seven measured activation energies of eliminations from silanes, halodisilanes and germanes in the gas, r²SCAN+rVV10 with zero-point terms was off by 0.18 eV on average (8%), and missed our mark on the changes between like reactions (0.28 eV off, or about 100% of their mean size). On those molecules ωB97M-V (7%) and CCSD(T) (5%) met our marks. The highest step of one atom's removal didn't predict the measured activation energies of eight whole etches of Si and SiO₂, and missed our mark. Three of those, all by halogens or their atoms, had a stage for which no path to a stable product was found, and the other five were off by 0.8 eV on average (about 80%). These checks, and any counts of repeated searches, are from calculations in our DFT code, another code. The quickest 26 of 28 steps that were searched afresh in both codes had the same sort of outcome, though in one a search found only a part of the path. Their r²SCAN+rVV10 barriers and other energies differed by a mean 0.018 eV (under 2%), and by at most 0.05 eV but for two reaction energies (0.13 and 0.28 eV), whose searches probably found different products. The other 2 weren't compared. RPBE has no dispersion term, so can put a state that dispersion binds, as it does a large adsorbed molecule, far too high. The methods' agreement is therefore also counted without it. A value “on a cluster” is a hybrid's on the slab, corrected to the named method on a cluster that is cut from it, and so isn't independent of that hybrid's."], "members": [{"member": "amorphous SiO₂ with 4.1 F per nm²; site 2; (*O)₂SiF₂; bond to *O (a back bond)", "note": "Its own record lists a doubt.", "r²SCAN+rVV10": -0.14, "CCSD(T) on a cluster": 0.35, "HSE06-D3(BJ)": 0.13, "rev-vdW-DF2": -0.03, "RPBE": 0.73, "ωB97M-V on a cluster": 0.17}, {"member": "α-quartz SiO₂(0001) with 9.7 F per nm²; site 1; (*O)₂SiF₂; bond to *O (a back bond)", "note": "Its own record lists a doubt.", "r²SCAN+rVV10": 0.24, "CCSD(T) on a cluster": 0.79, "HSE06-D3(BJ)": 0.58, "rev-vdW-DF2": 0.38, "RPBE": 1.25, "ωB97M-V on a cluster": 0.62}], "agreement": {"margin": 0.03, "all methods but CCSD(T) on a cluster and RPBE and ωB97M-V on a cluster": {"on_each_member's_sign": {"agree": 1, "disagree": 1}, "on_each_pair's_order": {"agree": 1, "disagree": 0}}, "all methods": {"on_each_member's_sign": {"agree": 1, "disagree": 1}, "on_each_pair's_order": {"agree": 1, "disagree": 0}}, "HSE06-D3(BJ) against r²SCAN+rVV10": {"on_each_member's_sign": {"agree": 1, "disagree": 1}, "on_each_pair's_order": {"agree": 1, "disagree": 0}, "mean_difference": 0.305, "mean_absolute_difference_as_percent_of_the_mean_size": 160.5, "mean_absolute_difference_in_changes_between_members_as_percent_of_their_mean_size": 18.4}, "rev-vdW-DF2 against r²SCAN+rVV10": {"on_each_member's_sign": {"agree": 1, "disagree": 0, "too_close_to_tell": 1}, "on_each_pair's_order": {"agree": 1, "disagree": 0}, "mean_difference": 0.125, "mean_absolute_difference_as_percent_of_the_mean_size": 65.8, "mean_absolute_difference_in_changes_between_members_as_percent_of_their_mean_size": 7.9}, "CCSD(T) on a cluster against r²SCAN+rVV10": {"on_each_member's_sign": {"agree": 1, "disagree": 1}, "on_each_pair's_order": {"agree": 1, "disagree": 0}, "mean_difference": 0.52, "mean_absolute_difference_as_percent_of_the_mean_size": 273.7, "mean_absolute_difference_in_changes_between_members_as_percent_of_their_mean_size": 15.8}, "RPBE against r²SCAN+rVV10": {"on_each_member's_sign": {"agree": 1, "disagree": 1}, "on_each_pair's_order": {"agree": 1, "disagree": 0}, "mean_difference": 0.94, "mean_absolute_difference_as_percent_of_the_mean_size": 494.7, "mean_absolute_difference_in_changes_between_members_as_percent_of_their_mean_size": 36.8}, "ωB97M-V on a cluster against r²SCAN+rVV10": {"on_each_member's_sign": {"agree": 1, "disagree": 1}, "on_each_pair's_order": {"agree": 1, "disagree": 0}, "mean_difference": 0.345, "mean_absolute_difference_as_percent_of_the_mean_size": 181.6, "mean_absolute_difference_in_changes_between_members_as_percent_of_their_mean_size": 18.4}}}, {"quantity": "the adsorption energy, in eV", "methods_and_checks": ["Plane-wave PAW DFT on slabs in VASP 6.6.1, with no zero-point terms. A learned potential proposed the structures, r²SCAN+rVV10 converged them, and any other method is a single point on those. Where 17 saddles from the same search were set against experiments, mostly for small molecules on silicon and metals, r²SCAN+rVV10's energy from the gas was off by 0.38 eV on average (70% of their mean size), and too low in 16. Against seven measured activation energies of eliminations from silanes, halodisilanes and germanes in the gas, r²SCAN+rVV10 with zero-point terms was off by 0.18 eV on average (8%), and missed our mark on the changes between like reactions (0.28 eV off, or about 100% of their mean size). On those molecules ωB97M-V (7%) and CCSD(T) (5%) met our marks. The highest step of one atom's removal didn't predict the measured activation energies of eight whole etches of Si and SiO₂, and missed our mark. Three of those, all by halogens or their atoms, had a stage for which no path to a stable product was found, and the other five were off by 0.8 eV on average (about 80%). These checks, and any counts of repeated searches, are from calculations in our DFT code, another code. The quickest 26 of 28 steps that were searched afresh in both codes had the same sort of outcome, though in one a search found only a part of the path. Their r²SCAN+rVV10 barriers and other energies differed by a mean 0.018 eV (under 2%), and by at most 0.05 eV but for two reaction energies (0.13 and 0.28 eV), whose searches probably found different products. The other 2 weren't compared. RPBE has no dispersion term, so can put a state that dispersion binds, as it does a large adsorbed molecule, far too high. The methods' agreement is therefore also counted without it. A value “on a cluster” is a hybrid's on the slab, corrected to the named method on a cluster that is cut from it, and so isn't independent of that hybrid's."], "members": [{"member": "amorphous SiO₂ with 4.1 F per nm²; site 2; (*O)₂SiF₂; bond to *O (a back bond)", "note": "Its own record lists a doubt.", "r²SCAN+rVV10": -0.88, "CCSD(T) on a cluster": -0.6, "HSE06-D3(BJ)": -0.65, "rev-vdW-DF2": -0.71, "RPBE": 0.11, "ωB97M-V on a cluster": -0.63}, {"member": "α-quartz SiO₂(0001) with 9.7 F per nm²; site 1; (*O)₂SiF₂; bond to *O (a back bond)", "note": "Its own record lists a doubt.", "r²SCAN+rVV10": -0.64, "CCSD(T) on a cluster": -0.47, "HSE06-D3(BJ)": -0.5, "rev-vdW-DF2": -0.5, "RPBE": -0.12, "ωB97M-V on a cluster": -0.52}], "agreement": {"margin": 0.03, "all methods but CCSD(T) on a cluster and RPBE and ωB97M-V on a cluster": {"on_each_member's_sign": {"agree": 2, "disagree": 0}, "on_each_pair's_order": {"agree": 1, "disagree": 0}}, "all methods": {"on_each_member's_sign": {"agree": 1, "disagree": 1}, "on_each_pair's_order": {"agree": 0, "disagree": 1}}, "HSE06-D3(BJ) against r²SCAN+rVV10": {"on_each_member's_sign": {"agree": 2, "disagree": 0}, "on_each_pair's_order": {"agree": 1, "disagree": 0}, "mean_difference": 0.185, "mean_absolute_difference_as_percent_of_the_mean_size": 24.3, "mean_absolute_difference_in_changes_between_members_as_percent_of_their_mean_size": 37.5}, "rev-vdW-DF2 against r²SCAN+rVV10": {"on_each_member's_sign": {"agree": 2, "disagree": 0}, "on_each_pair's_order": {"agree": 1, "disagree": 0}, "mean_difference": 0.155, "mean_absolute_difference_as_percent_of_the_mean_size": 20.4, "mean_absolute_difference_in_changes_between_members_as_percent_of_their_mean_size": 12.5}, "CCSD(T) on a cluster against r²SCAN+rVV10": {"on_each_member's_sign": {"agree": 2, "disagree": 0}, "on_each_pair's_order": {"agree": 1, "disagree": 0}, "mean_difference": 0.225, "mean_absolute_difference_as_percent_of_the_mean_size": 29.6, "mean_absolute_difference_in_changes_between_members_as_percent_of_their_mean_size": 45.8}, "RPBE against r²SCAN+rVV10": {"on_each_member's_sign": {"agree": 1, "disagree": 1}, "on_each_pair's_order": {"agree": 0, "disagree": 1}, "mean_difference": 0.755, "mean_absolute_difference_as_percent_of_the_mean_size": 99.3, "mean_absolute_difference_in_changes_between_members_as_percent_of_their_mean_size": 195.8}, "ωB97M-V on a cluster against r²SCAN+rVV10": {"on_each_member's_sign": {"agree": 2, "disagree": 0}, "on_each_pair's_order": {"agree": 1, "disagree": 0}, "mean_difference": 0.185, "mean_absolute_difference_as_percent_of_the_mean_size": 24.3, "mean_absolute_difference_in_changes_between_members_as_percent_of_their_mean_size": 54.2}}}, {"quantity": "the reaction energy, in eV", "methods_and_checks": ["Plane-wave PAW DFT on slabs in VASP 6.6.1, with no zero-point terms. A learned potential proposed the structures, r²SCAN+rVV10 converged them, and any other method is a single point on those. Where 17 saddles from the same search were set against experiments, mostly for small molecules on silicon and metals, r²SCAN+rVV10's energy from the gas was off by 0.38 eV on average (70% of their mean size), and too low in 16. Against seven measured activation energies of eliminations from silanes, halodisilanes and germanes in the gas, r²SCAN+rVV10 with zero-point terms was off by 0.18 eV on average (8%), and missed our mark on the changes between like reactions (0.28 eV off, or about 100% of their mean size). On those molecules ωB97M-V (7%) and CCSD(T) (5%) met our marks. The highest step of one atom's removal didn't predict the measured activation energies of eight whole etches of Si and SiO₂, and missed our mark. Three of those, all by halogens or their atoms, had a stage for which no path to a stable product was found, and the other five were off by 0.8 eV on average (about 80%). These checks, and any counts of repeated searches, are from calculations in our DFT code, another code. The quickest 26 of 28 steps that were searched afresh in both codes had the same sort of outcome, though in one a search found only a part of the path. Their r²SCAN+rVV10 barriers and other energies differed by a mean 0.018 eV (under 2%), and by at most 0.05 eV but for two reaction energies (0.13 and 0.28 eV), whose searches probably found different products. The other 2 weren't compared. RPBE has no dispersion term, so can put a state that dispersion binds, as it does a large adsorbed molecule, far too high. The methods' agreement is therefore also counted without it. A value “on a cluster” is a hybrid's on the slab, corrected to the named method on a cluster that is cut from it, and so isn't independent of that hybrid's."], "members": [{"member": "amorphous SiO₂ with 4.1 F per nm²; site 2; (*O)₂SiF₂; bond to *O (a back bond)", "note": "Its own record lists a doubt.", "r²SCAN+rVV10": -0.39, "CCSD(T) on a cluster": -0.31, "HSE06-D3(BJ)": -0.31, "rev-vdW-DF2": -0.3, "RPBE": -0.1, "ωB97M-V on a cluster": -0.34}, {"member": "α-quartz SiO₂(0001) with 9.7 F per nm²; site 1; (*O)₂SiF₂; bond to *O (a back bond)", "note": "Its own record lists a doubt. It's to the lowest product found, which is at another bond or site than the path. The path's own is -0.11 eV in r²SCAN+rVV10.", "r²SCAN+rVV10": -0.44, "HSE06-D3(BJ)": -0.28, "rev-vdW-DF2": -0.32, "RPBE": -0.08}], "agreement": {"margin": 0.03, "all methods but CCSD(T) on a cluster and RPBE and ωB97M-V on a cluster": {"on_each_member's_sign": {"agree": 2, "disagree": 0}, "on_each_pair's_order": {"agree": 0, "disagree": 0, "too_close_to_tell": 1}}, "all methods": {"on_each_member's_sign": {"agree": 2, "disagree": 0}, "on_each_pair's_order": {"agree": 0, "disagree": 0, "too_close_to_tell": 1}}, "HSE06-D3(BJ) against r²SCAN+rVV10": {"on_each_member's_sign": {"agree": 2, "disagree": 0}, "on_each_pair's_order": {"agree": 0, "disagree": 0, "too_close_to_tell": 1}, "mean_difference": 0.12, "mean_absolute_difference_as_percent_of_the_mean_size": 28.9, "mean_absolute_difference_in_changes_between_members_as_percent_of_their_mean_size": 160.0}, "rev-vdW-DF2 against r²SCAN+rVV10": {"on_each_member's_sign": {"agree": 2, "disagree": 0}, "on_each_pair's_order": {"agree": 0, "disagree": 0, "too_close_to_tell": 1}, "mean_difference": 0.105, "mean_absolute_difference_as_percent_of_the_mean_size": 25.3, "mean_absolute_difference_in_changes_between_members_as_percent_of_their_mean_size": 60.0}, "RPBE against r²SCAN+rVV10": {"on_each_member's_sign": {"agree": 2, "disagree": 0}, "on_each_pair's_order": {"agree": 0, "disagree": 0, "too_close_to_tell": 1}, "mean_difference": 0.325, "mean_absolute_difference_as_percent_of_the_mean_size": 78.3, "mean_absolute_difference_in_changes_between_members_as_percent_of_their_mean_size": 140.0}}}]}